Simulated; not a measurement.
{"formula": "ZnTe", "space_group": "P6_3mc", "property": "Pockels effect", "method": {"name": "r²SCAN perturbation theory for χ⁽²⁾, the Raman tensors and the Born charges, and r²SCAN+rVV10 finite displacements for the vibrations at Γ, in a clamped cell at 0 K and at low optical frequency", "program": "The DFT code, with our own scripts for combining those by Veithen, Gonze and Ghosez's formula", "known_error": "In our tests on ten bulk crystals with gaps over 1.5 eV in r²SCAN, a main entry was typically 16% from the measured one and 0.6 to 1.3 times it, but three or four times off against films of AlN and GaN, and other entries were rougher."}, "notes": ["r is in Voigt's notation, with x along a and z along c. Symmetry gives the entries that aren't listed, and all change sign in the inverted crystal.", "Each largest value is over all polarisations of the light and directions of the field. The field's sense, which isn't given, is the one that makes r positive, and its parts' signs follow that.", "A field E changes the refractive index n by −n³rE/2.", "The values leave out spin–orbit coupling.", "The remaining notes are on the crystal's structure and ground state.", "A crystal with this formula and space group has been made, but this one began from another, predicted structure, and needn't have the same arrangement of atoms.", "The gap in r²SCAN+rVV10 is typically 20 to 30% too narrow, by our tests.", "With spin–orbit coupling a gap in r²SCAN+rVV10 is usually too narrow, so it needn't be nearer the real one than the gap without."], "values": {"largest_r_pm_per_V": 4.12, "largest_n3r_pm_per_V": 89.7, "largest_n3r_over_the_permittivity_along_the_field_pm_per_V": 8.73, "of_the_largest_r": {"light_polarised": "along c", "field": "along c", "electrons_part_pm_per_V": 3.96, "ions_part_pm_per_V": 0.16, "clamped_permittivity_along_the_field": 10.3, "vibrations_that_give_most": [{"frequency_cm-1": 182, "part_pm_per_V": 0.14, "kinetic_energy": "71% on Zn and 29% on Te"}, {"frequency_cm-1": 180, "part_pm_per_V": 0.03, "kinetic_energy": "75% on Zn and 25% on Te"}]}, "r_pm_per_V": {"r33": -4.12, "r13": 1.97, "r51": 1.94}, "electrons_parts_pm_per_V": {"r33": -3.96, "r13": 1.85, "r51": 1.84}, "ions_parts_pm_per_V": {"r33": -0.16, "r13": 0.12, "r51": 0.1}, "refractive_indices_for_light_polarised": {"across c": 2.788, "along c": 2.793}}, "measured": ["Measured on ZnTe (F-43m): refractive index 3.1 (single crystal, at 590 nm).", "Measured on ZnTe (zincblende, F-43m): refractive index 2.72 (at 2870 nm).", "Measured on ZnTe (zincblende, F-43m): refractive index 2.8 (at 1030 nm).", "Measured on ZnTe (cubic (-43m), F-43m): refractive index 2.91 (at 700 nm).", "Measured on ZnTe (zincblende, F-43m): refractive index 3.06 (single crystal, at 589 nm, 298 K)."], "structure": {"cell": {"a": 4.297, "c": 28.127}, "sites": [["Zn", "2a", 0, 0, 0], ["Zn", "2b", "1/3", "2/3", 0.1248], ["Zn", "2b", "1/3", "2/3", 0.3752], ["Zn", "2b", "1/3", "2/3", 0.7499], ["Te", "2a", 0, 0, 0.0936], ["Te", "2b", "1/3", "2/3", 0.2184], ["Te", "2b", "1/3", "2/3", 0.4687], ["Te", "2b", "1/3", "2/3", 0.8438]], "relaxed_in": "r²SCAN+rVV10", "starting_structure": "a guess, made by putting other elements into another crystal's structure, and relaxing or resizing it with learned potentials"}, "ground_state": {"method": "r²SCAN+rVV10", "program": "dft", "energy_above_hull_meV_per_atom": 0, "magnetic_order": "none"}, "notes_on_the_results": {"notes": ["The electrons' response keeps r²SCAN's own gap, which is about 1.9 eV on its k-mesh, though a mesh can miss the band edges. The cell is clamped, as above its acoustic resonances, so the part that a piezoelectric strain adds is left out.", "The product n³r is largest for about the same light and field as r.", "The ratio of n³r to the clamped permittivity along the field is largest for about the same light and field as r."]}, "run_times": {"this_property": ["r²SCAN DFPT Raman tensors and χ⁽²⁾ with their ground state (16 atoms, 36 k-points, 242-point k-mesh for the density and further k-points of its own for the field's response): 14 min on 16 vCPUs (Intel Xeon).", "r²SCAN+rVV10 finite-difference Γ-point phonons with their ground state (16 atoms, 49 k-points): 76 s on 16 vCPUs (AMD EPYC).", "r²SCAN DFPT permittivity and Born charges with their ground state (16 atoms, 49 k-points, 200-point k-mesh for the density and further k-points of its own for the field's response): 2.0 min on 16 vCPUs (AMD EPYC).", "Together these used 4.6 vCPU-hours."]}}